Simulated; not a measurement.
{"formula": "V6ZnGa", "space_group": "Amm2", "property": "relaxed structure and formation energy", "method": {"name": "r²SCAN", "program": "dft", "known_error": "On magnetic metals in our tests, it missed measured formation enthalpies by 0.08 eV per atom and volumes by 2% on average. Its competing phases and elements may have used any of our builds. Put on one zero, their energies agreed within 0.13 meV per atom in nine of ten, but about one magnetic run in fifty ended in another state."}, "notes": ["A learned potential took the relaxation's first steps, and DFT finished it. No distortion of lower symmetry was looked for, except any that an order of spins or orbitals brings, so the crystal may be unstable against one.", "In our tests the cohesive energies of 22 transition metals missed by 0.4 eV per atom on average, and a compound carries its elements' errors in proportion.", "The states at the Fermi level are averaged over about 0.1 eV.", "A label such as V1 counts that element's sites, in the structure's order.", "The formation energy is relative to bcc V, hcp Zn and α-Ga.", "Our list of phases has no other structure of this formula, so none was compared."], "caution": "Some of these results are doubtful; see the notes after them.", "values": {"formation_energy_eV_per_atom": -0.127, "energy_above_hull_meV_per_atom": 44, "cohesive_energy_eV_per_atom": 4.17, "band_gap_eV": 0.0, "states_at_fermi_level_per_eV_per_atom": 0.78, "unenhanced_sommerfeld_coefficient_mJ_per_K2_per_mol_of_atoms": 1.83, "density_g_per_cm3": 6.78, "volume_Å3_per_atom": 13.49, "magnetic_order": "antiferromagnetic", "kind_of_order_is_decided_in_this_method": true, "net_moment_μB_per_formula_unit": 0.0, "dimensions_of_bonding": 3, "is_polar": true, "nearest_neighbours_Å": {"V–V": 2.53, "V–Ga": 2.56, "V–Zn": 2.56}, "neighbours": {"V1": "10 V (8 at 2.55 to 2.69 and 2 at 3.16 Å), 2 Ga at 2.84 Å and 2 Zn at 2.87 Å", "V2": "10 V (8 at 2.53 to 2.71 and 2 at 3.16 Å), 2 Zn at 2.86 Å and 2 Ga at 2.87 Å", "V3": "10 V (8 at 2.55 to 2.89 and 2 at 3.32 Å), 2 Zn at 2.56 and 2.68 Å and 2 Ga at 2.61 Å", "V4": "10 V (8 at 2.53 to 2.91 and 2 at 3.32 Å), 2 Ga at 2.56 and 2.68 Å and 2 Zn at 2.60 Å", "Zn": "12 V at 2.56 to 2.87 Å [anticuboctahedron]", "Ga": "12 V at 2.56 to 2.87 Å [distorted anticuboctahedron]"}, "shortest_distances_of_other_pairs_Å": {"Zn–Ga": 3.45}, "lowest_mixture_of_other_formulas": [{"formula": "V7Ga", "space_group": "F4_132", "share_of_atoms": 0.583, "formation_energy_eV_per_atom": -0.147, "structure_is_from": "our own calculations"}, {"formula": "V3Ga", "space_group": "Fm-3m", "share_of_atoms": 0.208, "formation_energy_eV_per_atom": -0.278, "structure_is_from": "our own calculations"}, {"formula": "V2Zn3", "space_group": "I4/mmm", "share_of_atoms": 0.208, "formation_energy_eV_per_atom": -0.134, "structure_is_from": "Alexandria"}], "energy_above_that_mixture_meV_per_atom": 44}, "structure": {"cell": {"a": 4.292, "b": 5.73, "c": 8.778}, "sites": [["V", "2a", 0, 0, 0], ["V", "2b", 0.5, 0, 0.2641], ["V", "4d", 0, 0.2475, 0.739], ["V", "4e", 0.5, 0.2458, 0.5281], ["Zn", "2a", 0, 0, 0.4796], ["Ga", "2b", 0.5, 0, 0.7877]], "relaxed_in": "r²SCAN", "before_relaxation": {"source": "a calculated one from the Alexandria database", "space_group": "Amm2", "cell": {"a": 4.324, "b": 5.728, "c": 8.801}, "sites": [["V", "2a", 0, 0, 0], ["V", "2b", 0.5, 0, 0.2623], ["V", "4d", 0, 0.2463, 0.7361], ["V", "4e", 0.5, 0.2442, 0.5288], ["Zn", "2a", 0, 0, 0.4762], ["Ga", "2b", 0.5, 0, 0.7886]]}}, "notes_on_the_results": {"notes": ["The hull is built from a list of measured and predicted phases of these elements, in the same method. Most of those were relaxed by a learned potential and then loosely by DFT, which in a few left the potential's cell as it was. Where a further search of such a phase's structure and magnetic order ended lower and lowers the hull, that result counts.", "DFT often gives a metal weak moments that the real one lacks, so this one's may not be real."]}, "run_times": {"relaxation_and_ground_state": ["The learned potential PET-OMat, first guess at the structure, which DFT may not use (8 atoms): 6 s on 4 vCPUs (Intel Xeon).", "r²SCAN single point, 14 runs (8 atoms): from 11 s (90 k-points, spin-polarised) to 70 s (288 k-points, spin-polarised, light settings) on 4 vCPUs (AMD EPYC), summing to 5.8 min.", "r²SCAN single point, 2 runs (spin-polarised): 18 s (16 atoms, 144 k-points, light settings) and 31 s (8 atoms, 768 k-points) on 16 vCPUs (AMD EPYC).", "r²SCAN relaxation, 3 runs (8 atoms, 360 k-points): from 13 s (7 steps) to 39 s (spin-polarised, 8 steps) on 16 vCPUs (AMD EPYC), summing to 66 s.", "r²SCAN single point with band energies (8 atoms, 768 k-points, bands at 581 k-points, spin-polarised): 42 s on 16 vCPUs (AMD EPYC).", "Together these used 65 vCPU-minutes."]}}